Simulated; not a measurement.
{"formula": "Re2Te3S", "space_group": "P-1", "property": "electric field gradients and quadrupole couplings", "method": {"name": "r²SCAN+rVV10", "program": "dft", "known_error": "In our tests on 74 crystals, 83 quadrupole couplings of various elements lay typically 10% from the measured ones, and within 25% four times in five, though small ones can be far off."}, "notes": ["The gradients are for atoms at rest. Vzz is the tensor's principal value of largest size. A coupling is the size of eQVzz/h, for the isotope's tabulated quadrupole moment Q (Stone, IAEA, INDC(NDS)-0833, 2021). A site's number counts its element's sites in the structure's order. The gradients are calculated with harder PAW data than usual, which can change the gradients at elements other than Re by about a tenth.", "Spin–orbit coupling is left out, which can move the gradients at and beside Re and Te. In our tests it moved some heavy elements' by next to nothing, and Bi's in Bi₂Se₃ by over half.", "The remaining notes are on the crystal's structure and ground state.", "Without spin–orbit coupling, a narrow gap in r²SCAN+rVV10 of a compound of Sb, Te, Hg or Tl can be too wide as well as too narrow."], "caution": "Some of these results are doubtful; see the notes after them.", "structure": {"cell": {"a": 6.9, "b": 7.087, "c": 7.002, "alpha": 91.07, "beta": 103.59, "gamma": 118.9}, "sites": [["Re", "2i", 0.0131, 0.1985, 0.0042], ["Re", "2i", 0.4236, 0.1762, 0.0113], ["Te", "2i", 0.2287, 0.8487, 0.7274], ["Te", "2i", 0.2489, 0.6305, 0.1986], ["Te", "2i", 0.2848, 0.4001, 0.7699], ["S", "2i", 0.222, 0.0976, 0.2536]], "relaxed_in": "r²SCAN+rVV10", "starting_structure": "a calculated one from the Open Quantum Materials Database"}, "values": {"sites": {"Re1": {"Vzz_1e21_V_per_m2": -5.06, "asymmetry": 0.27, "Vzz_axis": "at 44° to its shortest bond (to S)", "isotope": "187Re", "quadrupole_coupling_size_MHz": 238, "highest_NQR_line_MHz": 70.3}, "Re2": {"Vzz_1e21_V_per_m2": -5.91, "asymmetry": 0.9, "Vzz_axis": "at 32° to its shortest bond (to S)", "isotope": "187Re", "quadrupole_coupling_size_MHz": 277, "highest_NQR_line_MHz": 74.5}, "Te1": {"Vzz_1e21_V_per_m2": -22.9, "asymmetry": 0.24}, "Te2": {"Vzz_1e21_V_per_m2": -25.5, "asymmetry": 0.36}, "Te3": {"Vzz_1e21_V_per_m2": -25.1, "asymmetry": 0.84}, "S": {"Vzz_1e21_V_per_m2": -6.12, "asymmetry": 0.05, "isotope": "33S", "quadrupole_coupling_size_MHz": 10.3, "highest_NQR_line_MHz": 5.14}}}, "ground_state": {"method": "r²SCAN+rVV10", "program": "dft", "energy_above_hull_meV_per_atom": 38, "magnetic_order": "none"}, "notes_on_the_results": {"notes": ["By Löwdin's projections, Re1's d orbitals hold 6.06 electrons, and dxy + dx²−y² − (dxz + dyz)/2 − dz² is −0.02, with z along the axis of Vzz; Re2's d orbitals hold 6.14 electrons, and dxy + dx²−y² − (dxz + dyz)/2 − dz² is +0.02, with z along the axis of Vzz. These counts move charge from anions to cations, so they compare only between sites with like neighbours, and to about 0.03 electron. A positive imbalance makes Vzz more positive, but uneven p orbitals, which aren't counted, often outweigh it.", "Where the asymmetry is near 1, Vzz's sign and axis say little."]}, "run_times": {"this_property": ["r²SCAN+rVV10 single point with electric field gradients (12 atoms, 168 k-points, 800 eV cutoff): 63 s on 16 vCPUs (Intel Xeon).", "r²SCAN+rVV10 single point (12 atoms, 168 k-points): 33 s on 16 vCPUs (Intel Xeon).", "Together these used 26 vCPU-minutes."]}}